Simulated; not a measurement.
{"formula": "BaSi2", "space_group": "P4_332", "property": "quasiparticle band gap", "method": {"name": "G₀W₀ from HSE06, without phonons or spin–orbit coupling, but for the values that name the coupling", "program": "dft", "known_error": "In our tests on six crystals whose gaps in r²SCAN are too narrow to start from, G₀W₀ from HSE06 without spin–orbit coupling was 0.1 to 0.5 eV wider than the measured gap."}, "notes": ["For the gap with spin–orbit coupling, each band edge is moved as the coupling moves it in r²SCAN.", "The DFT code gives the quasiparticle levels, and our own scripts extrapolate them in plane waves and k-points and interpolate them onto a denser mesh of k-points.", "Coordinates of k are in the reciprocal axes of the conventional cell.", "The remaining notes are on the crystal's structure and ground state.", "A real form can lie above another if it is made at high pressure or temperature. DFT can also misrank two forms, as r²SCAN puts rutile above anatase, and hcp Co above bcc."], "caution": "Some of these results are doubtful; see the notes after them.", "values": {"band_gap_eV": 0.44, "gap_type": "direct", "valence_top_at": "near k = (0.26, 0, 0)", "conduction_bottom_at": "near k = (0.26, 0, 0)", "least_direct_gap_eV": 0.44, "numerical_error_eV": 0.1, "quasiparticle_weight_at_valence_top": 0.76, "quasiparticle_weight_at_conduction_bottom": 0.76, "gap_between_the_same_states_in_HSE06_eV": 0.37, "gap_between_the_same_states_with_bare_exchange_eV": 4.2, "band_gap_with_spin_orbit_eV": 0.42, "least_direct_gap_with_spin_orbit_eV": 0.42}, "measured": ["Measured on BaSi2 (phase not stated): band gap 1.3 eV (approximate value).", "Measured on BaSi2 (orthorhombic, BaSi2 type, Pnma): band gap 1.3 eV (300 K, indirect; one of two listed values).", "Measured on BaSi2 (Pnma): band gap 1.24 eV (diffuse reflectance).", "Measured on BaSi2 (Pnma): smallest direct gap 1.39 eV (film, 500 nm, 295 K, direct absorption edge from photocurrent spectrum)."], "structure": {"cell": {"a": 6.74}, "sites": [["Ba", "4a", 0.125, 0.125, 0.125], ["Si", "8c", 0.4178, 0.4178, 0.4178]], "relaxed_in": "r²SCAN", "starting_structure": "a calculated one from the Materials Project"}, "ground_state": {"method": "r²SCAN", "program": "dft", "energy_above_hull_meV_per_atom": 21, "band_gap_eV": 0.18, "magnetic_order": "none"}, "notes_on_the_results": {"notes": ["Those differ slightly, which adds to the error of any difference between the runs, and can by itself fail a check.", "On 64 k-points, with the screening and the empty bands cut off at 100 eV, G₀W₀'s gap is an unconverged 0.39 eV. Extrapolating the mesh, from 27 and 64 points, changes that by +0.02 eV. Extrapolating the basis, by runs with harder PAW files and cutoffs of up to 260 eV on a coarser mesh, and by a remainder that is fitted to higher cutoffs in small cells, changes it by +0.03 eV. The numerical error is about ±0.10 eV, mostly from carrying the basis's effect from the coarser mesh to the edge states.", "Spin–orbit coupling changes r²SCAN's gap by under 0.02 eV.", "With the coupling, r²SCAN's least direct gap is 0.17 eV. Its bands are taken not to be inverted, since the states on the gap's two sides don't exchange their weights on the elements.", "The remaining notes are on the crystal's structure and ground state.", "The crystal lies 21 meV per atom above another structure of this formula, one from the Materials Project in space group Pnma."]}, "run_times": {"this_property": ["G₀W₀@HSE06 quasiparticle energies with their ground state, 2 runs (12 atoms, 731 bands, 100 eV screening cutoff): 34 s (4 k-points) and 1.8 min (3×3×3 k-mesh) on 4 vCPUs (AMD EPYC).", "G₀W₀@HSE06 quasiparticle energies with their ground state (12 atoms, 4×4×4 k-mesh, 731 bands, 100 eV screening cutoff): 89 s on 16 vCPUs (AMD EPYC).", "G₀W₀@HSE06 quasiparticle energies with their ground state, 3 runs (12 atoms, 4 k-points): from 3.5 min (784 bands, 105 eV screening cutoff) to 55 min (2,951 bands, 260 eV screening cutoff) on 16 vCPUs (AMD EPYC), summing to 78 min.", "r²SCAN single point with band energies, 3 runs (12 atoms): from 5 s (5×5×5 k-mesh, bands at 1 k-point) to 10 s (5×5×5 k-mesh, bands at 8 k-points) on 4 vCPUs (AMD EPYC), summing to 24 s.", "r²SCAN+SOC single point with band energies, 2 runs (12 atoms, 54 k-points): 10 s (bands at 8 k-points) and 15 s (with a search for the band edges over many further k-points) on 16 vCPUs (AMD EPYC).", "Together these used 22 vCPU-hours."]}}